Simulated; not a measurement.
{"formula": "SrCu2(BO3)2", "space_group": "I4/mcm", "property": "Bader charges", "method": {"name": "r²SCAN, with Bader's analysis of the density", "program": "our DFT code", "known_error": "In our tests on over 100 crystals, our DFT code's and VASP's mean charges of an element differed by 0.01 e in the median, and by about 0.3 e at most, in perchlorates, where our DFT code's match a calculation with all the electrons."}, "notes": ["A Bader charge is not an oxidation state: in a salt it's usually smaller, and in an alloy it also counts how the atoms share the space.", "Our own script averages the atoms' charges, and gives any maximum of the density on a bond between two like atoms of a non-metal or metalloid to those atoms.", "The remaining notes are on the crystal's structure and ground state.", "A non-collinear magnetic order, of which none was calculated, may be lower.", "r²SCAN can choose the wrong magnetic order, or give one to a crystal that really has none."], "caution": "The crystal's structure or ground state is in some doubt; see the notes after the results.", "structure": {"cell": {"a": 9.018, "c": 6.652}, "sites": [["Sr", "4a", 0, 0, 0.25], ["Cu", "8h", 0.1146, 0.6146, 0], ["B", "8h", 0.2959, 0.7959, 0], ["O", "8h", 0.4026, 0.9026, 0], ["O", "16k", 0.1461, 0.8276, 0]], "relaxed_in": "r²SCAN", "starting_structure": "a measured one from the Crystallography Open Database"}, "values": {"mean_charges_e": {"Sr": 1.69, "Cu": 1.17, "B": 2.41, "O": -1.47}, "mean_basin_volumes_Å3": {"Sr": 16.8, "Cu": 12.4, "B": 1.6, "O": 15.1}}, "ground_state": {"method": "r²SCAN", "program": "our DFT code", "energy_above_hull_meV_per_atom": 35, "magnetic_order": "antiferromagnetic"}, "notes_on_the_results": {"notes": ["The remaining notes are on the crystal's structure and ground state.", "Without a U, the gap in r²SCAN of a compound with moments on an open d shell can be several times too narrow."]}, "run_times": {"this_property": ["Our DFT code, r²SCAN single point with Bader charges (22 atoms, 144 k-points, spin-polarised): 40 s on 16 vCPUs (AMD EPYC)."]}}